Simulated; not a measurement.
{"formula": "SrCu5Zn7", "space_group": "Imm2", "property": "Bader charges", "method": {"name": "r²SCAN, with Bader's analysis of the density", "program": "our DFT code", "known_error": "In our tests on over 100 crystals, our DFT code's and VASP's mean charges of an element differed by 0.01 e in the median, and by about 0.3 e at most, in perchlorates, where our DFT code's match a calculation with all the electrons."}, "notes": ["Sites are numbered by element in the order of the structure's list, and are given only where an element's atoms differ by 0.05 e or more.", "A Bader charge is not an oxidation state: in a salt it's usually smaller, and in an alloy it also counts how the atoms share the space.", "Our own script averages the atoms' charges, and gives any maximum of the density on a bond between two like atoms of a non-metal or metalloid to those atoms.", "Electrons between the atoms, as in an electride, count as an atom's unless the density has a maximum there."], "values": {"mean_charges_e": {"Sr": 1.33, "Cu": -0.27, "Zn": 0.0}, "charges_of_unlike_sites_e": {"Zn1": 0.01, "Zn2": 0.07, "Zn3": -0.05, "Zn4": -0.04, "Zn5": 0.04}, "mean_basin_volumes_Å3": {"Sr": 17.0, "Cu": 14.1, "Zn": 14.8}}, "structure": {"cell": {"a": 4.881, "b": 8.882, "c": 8.816}, "sites": [["Sr", "2a", 0, 0, 0], ["Cu", "2b", 0, 0.5, 0.2684], ["Cu", "8e", 0.25, 0.2499, 0.2556], ["Zn", "2a", 0, 0, 0.3559], ["Zn", "2a", 0, 0, 0.6527], ["Zn", "2b", 0, 0.5, 0.7397], ["Zn", "4d", 0, 0.2713, 0.5038], ["Zn", "4d", 0, 0.3535, 0.011]], "relaxed_in": "r²SCAN", "starting_structure": "a calculated one from the Alexandria database"}, "ground_state": {"method": "r²SCAN", "program": "our DFT code", "energy_above_hull_meV_per_atom": 50, "magnetic_order": "none"}, "run_times": {"this_property": ["Our DFT code, r²SCAN single point with Bader charges (13 atoms, 500 k-points): 29 s on 16 vCPUs (AMD EPYC)."]}}